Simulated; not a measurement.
{"formula": "MgVO3", "space_group": "Cmcm", "property": "altermagnetism and spin splitting", "method": {"name": "r²SCAN+U (U = 1 eV on V)", "program": "dft", "known_error": "Its classing of a given order agreed with a second analysis for all 137 antiferromagnets in our tests, so it is as sure as the calculated order and structure."}, "notes": ["These values belong to the calculated collinear order, which may well not be the real one, and another order would have others.", "The remaining notes are on the crystal's structure and ground state.", "r²SCAN+U can choose the wrong magnetic order, or give one to a crystal that really has none.", "A U can give moments to a compound with one d electron that really has none, as it does the metal SrVO₃, and VO₂, whose ions really pair."], "caution": "The crystal's structure or ground state is in some doubt; see the notes after the results.", "structure": {"cell": {"a": 5.258, "b": 10.106, "c": 5.228}, "sites": [["Mg", "4c", 0, 0.0744, 0.25], ["V", "4c", 0, 0.4294, 0.25], ["O", "4c", 0, 0.2662, 0.25], ["O", "8e", 0.2623, 0, 0]], "relaxed_in": "r²SCAN+U (U = 1 eV on V)", "starting_structure": "a calculated one from the Materials Project"}, "values": {"is_altermagnet": false, "largest_spin_moment_within_a_sphere_μB": 0.72}, "ground_state": {"method": "r²SCAN+U", "program": "dft", "energy_above_hull_meV_per_atom": 0, "magnetic_order": "antiferromagnetic", "kind_of_order_is_decided_in_this_method": false}, "notes_on_the_results": {"notes": ["In the calculated order, spins are parallel out to 2.98 Å, and opposed in half of the V–V pairs at 5.19 Å and in none at 5.23 Å. The real crystal's pattern can be another.", "It isn't an altermagnet, since a translation takes one spin's atoms to the other's, which makes the two spins' bands the same at every k-point. None of the orders that were searched is one.", "The remaining notes are on the crystal's structure and ground state.", "The magnetic order is undecided, since the lowest states are too close to rank with confidence.", "The gap depends on the order: in r²SCAN+U and on the same k-points, another state, with a net moment of 1.0 μB per formula unit, has a gap that is 0.14 eV narrower."]}}